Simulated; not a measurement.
{"title": "Selective deposition: AlHMe₂ [hydridodimethylaluminium] on a layer of the inhibitor SiMe₃(NMe₂) [(dimethylamino)trimethylsilane] on amorphous SiO₂ with 4.1 OH per nm²", "layer": {"each_molecule_binds_by": "SiMe₃(NMe₂) + H* → SiC₃H₉* + C₂H₇N", "molecules_in_the_full_cell": 4, "molecules_per_nm2": 2.8, "note": "The layer is taken as given here, whether or not it would form and last at a process's temperature."}, "notation": "A star marks what is bound to the surface, and an inhibitor's group is written as its formula in square brackets.", "series": [{"series": "Selective deposition: AlHMe₂ [hydridodimethylaluminium] on a layer of SiMe₃(NMe₂) [(dimethylamino)trimethylsilane] on each surface", "what_changes": "the surface"}, {"series": "Selective deposition: each precursor on a layer of SiMe₃(NMe₂) [(dimethylamino)trimethylsilane] on amorphous SiO₂ with 4.1 OH per nm²", "what_changes": "the precursor"}, {"series": "Selective deposition: AlHMe₂ [hydridodimethylaluminium] on a layer of each inhibitor on amorphous SiO₂ with 4.1 OH per nm²", "what_changes": "the inhibitor"}], "method": {"slab": "The slab was cut from a glass that the learned potential PET-MAD-S 1.6 quenched from the melt, and that r²SCAN+rVV10 relaxed to zero stress. Its lower part is held, and the cut bonds there are capped with H or OH. That potential chose which silanols to condense, and annealed the top, and r²SCAN+rVV10 then chose among several forms. Learned potentials proposed the layer's packing. For this record DFT relaxed all but the 34 held atoms of the slab's 149 (Si₃₃C₁₂H₄₄O₆₀), in a periodic cell of 12.05 by 12.04 Å at 91° (1.45 nm²) that is 27.5 Å high. Those atoms and that height are the full layer's.", "dft": "Plane-wave PAW DFT, with a cutoff of 540 eV (around which the plane waves fade out), the Γ point alone, Gaussian smearing of 0.01 eV and a dipole correction. Each gas is one molecule in a box, at the same cutoff. Structures were converged on r²SCAN+rVV10's own forces, to 0.05 eV/Å, or at worst 0.1, unless a doubt says otherwise, by our optimiser, in which a learned potential only chooses the next point. Each energy is then a single point with a search for lower electronic states, magnetic ones included. The values in HSE06-D3(BJ), optB88-vdW, rev-vdW-DF2 and ωB97M-V are such single points on r²SCAN+rVV10's structures, and not those methods' own minima or saddles.", "search": "The structures were proposed by the potential PET-MAD (PET-MAD-S 1.6, learned from r²SCAN without spin), with D3(BJ) added. For binding, the whole precursor was dropped on the layer from up to 32 starts, and the lowest were briefly annealed with the layer. A reaction's own start counts as bound too, unless the potential's way in to it has a hump that would hinder it. A lower start behind such a hump is noted, or listed as a reaction if it binds by over 1.8 eV. Each search's energies count from the lowest, in DFT, of a few forms of the layer alone, among them any lower one that it had itself made. These reactions were searched, unless a note says otherwise: the sort that is fastest on the clean face and up to two others, at the roomiest places that the layer leaves, and the likeliest of a few sorts of attack on the inhibitor. For each, the precursor was lowered into the layer from up to 32 starts, held with its bonds half made, and annealed. The lowest structures were climbed to saddles, or scanned along those bonds. Where the top was low, the precursor was also drawn back out by stages, to look for a higher point on its way in. DFT then converged the best path's top and its products, but didn't follow the path between them. A saddle has a negative curvature in DFT along the reacting bonds, and may have soft unstable motions besides. Where none was reached, the top is a structure that springs held, without the springs' energy, which can lie above or below the true saddle. Where the way in has a top too, the values are for the one whose free energy at 500 K is estimated to be higher, and each rate takes whichever is higher by its own method and temperature. A second learned potential also annealed some of the best structures, and its structure is used where DFT found that clearly lower. A lower pose or path, or another reaction altogether, may exist.", "states": "All of these are r²SCAN+rVV10's, unless a key names another method. An atom's number is its place in the cell, and a bonded neighbour is any atom within about 1.3 times the sum of the covalent radii, which at a saddle can be a mere contact. Energies count from the surface before the step, with any arriving gas far away. A slab's gap and edges are those of the whole thin slab at its k-points, surface states and underside included, so they aren't the material's own. The dipole is the whole cell's, and is positive where its positive end is on top. The room above a site is the mean distance to the inhibitors' nearest heavy atom from points 1.5, 3 and 4.5 Å above it, each counted up to 6 Å. Positions are those of the precursor and the atoms that hold it, with the vacuum along +z.", "rates": "Rates are by transition-state theory, from each named method's energies on r²SCAN+rVV10's structures, with a value for each temperature. The spread is the range of the methods' logarithms. rev-vdW-DF2 and optB88-vdW are close kin, so their agreement shows little. Gases are ideal, with their translation, rigid rotation, symmetry number and spin. Calculated vibrations are r²SCAN+rVV10's harmonic ones, of the whole molecule and of the surface's light atoms that it engages. A small imaginary one counts as real, and any under 50 cm⁻¹ is raised to that. Vibrations from the clean face are r²SCAN+rVV10's harmonic ones for the same sort of state without the inhibitor, so they leave out any entropy that crowding takes. Estimated vibrations come from a rule of ours, which turns a gas's rigid motions into soft vibrations and is fitted to calculated ones, so their prefactors are only typical ones. On 919 calculated states, most of them outside that fit, it misses the free energy's thermal part by 12% on average (about 13-fold in a rate at 280 °C), and by far more with bulky ligands, so it's shifted to match a like calculated state where there is one. Every site is taken to cover 0.2 nm², to match the calculated one, to ignore its neighbours and to trap each molecule that strikes it while it's empty. Desorption follows from that by detailed balance. “At once” marks a constant over kT/h, about 10¹³ s⁻¹, where this theory fails and no spread is given. A reaction's rate is how fast an unreacted site is converted for good, if that were its only reaction. A product can fall back until its by-product leaves, or until a further step uses it up, which is assumed to take a second. Only the time that a site spends unreacted is counted, so a rate can exceed that step's. The rate includes the wait for a molecule, so it can't exceed the collisions, and methods that all reach that limit may still differ on the barrier. Tunnelling, other conformers and a weakly bound molecule's free gliding are left out, so the spread isn't the whole error. These are single steps on an ideal face, and not rates of growth."}, "known_errors": ["This method's transition states missed our check against measurements: r²SCAN+rVV10 put 18 of 19, mostly of small molecules on silicon and metals, lower against the gas than experiments do, and was off by 0.38 eV on average (76% of their mean size, or 3.7 decades in a rate at 250 °C), and rev-vdW-DF2 by 0.30 eV (59%). A second check judged r²SCAN+rVV10's mean errors by pass marks that we fixed beforehand. Its measurements are mostly of small molecules, and its desorptions mostly of weakly bound ones, near 200 K. The 55 free-energy barriers to desorption from metals were 22% off, mostly too high, which passes, but is no better than guessing one value for all (rev-vdW-DF2 was 30% off, mostly too low, and misses). Without Au and Ag r²SCAN+rVV10's error is 32%, which would miss. The 31 on bare oxides and graphite were 18% off, which passes (rev-vdW-DF2 was 29% off, and misses). The 20 prefactors of desorption were 1.5 decades off, mostly too high, which only just passes, but is no better than guessing one value for all. The 16 free-energy barriers to a first reaction on metals were 26% off, mostly too low, which misses (rev-vdW-DF2 was 26% off, mostly too low, and misses). The 14 free-energy barriers to a layer's decomposition on metals were 51% off, mostly too high, which misses, and is no better than guessing one value for all (rev-vdW-DF2 was 50% off, and misses). The worst was four times too high, in a perfect layer that left its fragments no free site, and 3 more layers gave no value. The 10 chances that a precursor reacts at a collision were 4.2 decades off, too high in 8, which misses, and is no better than guessing one value for all (rev-vdW-DF2 was 4.0 decades off, too high in 8, and misses). About half of those references are our estimates from the dose that saturates a face, whereas the calculation is for its best site. The 12 chances that H₂ or CH₄ reacts at a collision with a metal were 1.6 decades off, too high in 12, which passes (rev-vdW-DF2 was 1.0 decades off, too high in 10, and passes). The 43 full layers' densities were 27% off, which misses. On metals the outcome was right for 42 of 43 molecules that react on heating, and 18 of 27 that leave whole, which misses. Another 5 of its slowest cases hadn't ended. No rate was checked for a precursor of Mo, Ru or Hf, on a native oxide, or for any precursor on a layer.", "The layer is one packing in a small periodic cell, on an ideal slab, and a missing molecule repeats in every cell. A real layer has a range of gaps, and boundaries and dirt, and can spread aside to make room. A co-reactant can also change it, as by hydrolysing a silane's remaining ligands. So these numbers don't say whether a real film grows. No barrier in a layer has been checked against a measurement.", "Forty cases on layers were searched again, from another seed and with twice the effort. In r²SCAN+rVV10, 76 bound states moved by 0.06 eV on average (5% of the binding), and three were lower by 0.2 to 0.9 eV. 126 reactions' tops moved by 0.15 eV (13% of their mean distance from the gas's level): 12 were lower by 0.2 to 1.3 eV, and 14 higher by 0.2 to 1.0. So the fastest rate at 250 °C moved over a hundredfold on 17 of 75 faces. Both searches share their potentials and their rules for sites, and can miss the same path.", "Outside the rates, energies are electronic ones, extrapolated to no smearing, with no zero-point, thermal or entropy terms and no spin–orbit coupling. They hold for this slab and coverage, and the slab's size wasn't varied for this case.", "These are calculated steps on ideal slabs, and no forecast of whether or where a film grows, even where the methods agree. A rule that we built on such steps called 22 of 50 published cases of selective deposition rightly (44%), where always saying “no selectivity” gets 25.", "The SiO₂ slab isn't in its lowest form. The values here count from the slab as it was prepared, unless they say otherwise."], "doubts": ["This is one patch of 1.5 nm² of one glass, whose sites differ from each other and from other patches'. It has strained small rings, and hollows about 5 Å deep."], "on_the_full_layer": {"the_layer_alone": {"room_above_the_roomiest_site_Å": 3.2, "gap_eV": {"r²SCAN+rVV10": 5.7, "HSE06-D3(BJ)": 6.59}, "band_edges_from_the_vacuum_eV": {"r²SCAN+rVV10": {"highest_filled": -6.93, "lowest_empty": -1.22}, "HSE06-D3(BJ)": {"highest_filled": -7.57, "lowest_empty": -0.97}}, "dipole_e_Å": 0.06}, "binding": {"value": {"quantity": "adsorption energy of the whole precursor, which is negative where it binds", "eV": {"r²SCAN+rVV10": -0.81, "HSE06-D3(BJ)": -0.71, "optB88-vdW": -0.79, "rev-vdW-DF2": -0.52, "ωB97M-V": -0.92}, "agreement": "The slab's 5 methods with dispersion agree on the sign, and span 0.40 eV, or 49% of r²SCAN+rVV10's value."}, "held_by": "bonding of its Al to the face's O", "shortest_distances_Å": {"its Al to the face's O": 2.04}, "height_of_its_Al_above_the_undisturbed_layer's_highest_heavy_atom_Å": -2.0, "bader_charge_of_the_bound_molecule_e": 0.08}, "reactions": [{"sort": "exchange of its Me with the face's O–H", "equation": "O–H* + AlHMe₂ → O–AlHMe* + CH₄"}, {"sort": "a reaction in which the face's O–Si bond parts", "equation": "AlHMe₂ → AlC₂H₆* + H*", "outcome": "DFT converged a saddle, which in the learned potential leads from the whole precursor to the products. On the way in between the inhibitors, the potential found no hump that lay above both its own top of the reaction and a level 1.1 eV under the gas.", "values": [{"quantity": "energy of the saddle, from the layer and the gas apart", "eV": {"r²SCAN+rVV10": -0.12, "HSE06-D3(BJ)": -0.08, "optB88-vdW": -0.1, "rev-vdW-DF2": 0.14, "ωB97M-V": -0.23}, "agreement": "The slab's 5 methods with dispersion disagree on the sign, and span 0.37 eV, or 308% of r²SCAN+rVV10's value."}, {"quantity": "barrier, from the bound precursor to the saddle", "eV": {"r²SCAN+rVV10": 0.68, "HSE06-D3(BJ)": 0.62, "optB88-vdW": 0.69, "rev-vdW-DF2": 0.66, "ωB97M-V": 0.69}, "agreement": "The slab's 5 methods with dispersion span 0.07 eV, or 10% of r²SCAN+rVV10's value."}, {"quantity": "that top less the same reaction's on the clean face, each from its own reactants apart, in its own cell and at its own best site, which needn't be the same one", "eV": {"r²SCAN+rVV10": 0.06, "HSE06-D3(BJ)": 0.11, "optB88-vdW": 0.08, "rev-vdW-DF2": 0.18, "ωB97M-V": -0.07}, "agreement": "The slab's 5 methods with dispersion disagree on the sign, and span 0.25 eV, about a value near zero."}, {"quantity": "reaction energy with all the products on the surface, from the layer and the gas apart", "eV": {"r²SCAN+rVV10": -2.25, "HSE06-D3(BJ)": -2.17, "optB88-vdW": -2.17, "rev-vdW-DF2": -1.88, "ωB97M-V": -2.33}, "agreement": "The slab's 5 methods with dispersion agree on the sign, and span 0.45 eV, or 20% of r²SCAN+rVV10's value."}], "states": [{"state": "the reaction's top", "energy_eV": -0.12, "lengths_Å": {"H151–Si75": 1.5, "O89–Si75": 1.75, "Al150–O89": 2.38, "Al150–H151": 2.22}, "height_of_its_Al_above_the_undisturbed_layer's_highest_heavy_atom_Å": -2.7, "bonded_neighbours_Å": {"Si75": "H151 1.50, O64 1.64, O80 1.65, O89 1.75, O73 1.85, Al150 2.65", "O89": "Si62 1.67, Si75 1.75, Al150 2.38", "Al150": "O73 1.81, O89 2.38, C156 1.93, C152 1.95, Si75 2.65", "H151": "Si75 1.50"}, "bader_charges_e": {"Si75": 3.26, "O89": -1.69, "Al150": 2.43, "H151": -0.74}, "gap_eV": {"r²SCAN+rVV10": 5.39, "HSE06-D3(BJ)": 6.25}, "dipole_e_Å": 0.01}, {"state": "the products on the surface", "energy_eV": -2.25, "lengths_Å": {"H151–Si75": 1.45, "O89–Si75": 3.56, "Al150–O89": 1.73, "Al150–H151": 3.92}, "height_of_its_Al_above_the_undisturbed_layer's_highest_heavy_atom_Å": -3.1, "bonded_neighbours_Å": {"Si75": "H151 1.45, O80 1.59, O64 1.59, O73 1.69", "O89": "Si62 1.58, Al150 1.73", "Al150": "O89 1.73, O73 2.03, C156 1.94, C152 1.96", "H151": "Si75 1.45"}, "bader_charges_e": {"Si75": 3.23, "O89": -1.69, "Al150": 2.47, "H151": -0.69}, "gap_eV": {"r²SCAN+rVV10": 4.89, "HSE06-D3(BJ)": 5.72}, "dipole_e_Å": -0.03}]}, {"sort": "an attack across the Si–O bond that anchors the inhibitor", "equation": "O–[C₃H₉Si]* + AlHMe₂ → O–AlHMe* + [C₃H₉Si]Me"}], "not_searched": ["The clean face's reaction O–H* + AlHMe₂ → O–AlMe₂* + H₂ wasn't searched here."], "rates": {"celsius": [150, 250, 350], "gas_pressure_Pa": 10, "log10_collisions_with_a_site_per_second": [4.5, 4.5, 4.4], "the_whole_molecule": {"vibrations": "estimated", "entropy_of_adsorption_J_per_mol_K_at_250_C_and_1_bar": -217, "desorption": {"log10_prefactor_per_second_at_250_C": 19.6, "arrhenius_activation_energy_eV_at_250_C": {"r²SCAN+rVV10": 0.77, "optB88-vdW": 0.75, "ωB97M-V": 0.89}, "log10_rate_constant_per_second": {"r²SCAN+rVV10": [10.4, 12.2, "at once"], "rev-vdW-DF2": ["at once", "at once", "at once"], "optB88-vdW": [10.6, 12.4, "at once"], "HSE06-D3(BJ)": [11.6, "at once", "at once"], "ωB97M-V": [9.0, 11.1, 12.4]}}, "log10_share_of_sites_taken_if_it_did_not_react": {"r²SCAN+rVV10": [-5.9, -7.7, -8.9], "rev-vdW-DF2": [-9.3, -10.4, -11.2], "optB88-vdW": [-6.1, -7.9, -9.1], "HSE06-D3(BJ)": [-7.1, -8.7, -9.7], "ωB97M-V": [-4.5, -6.6, -8.0], "spread": [4.8, 3.8, 3.2]}}, "reactions": [{"equation": "O–H* + AlHMe₂ → O–AlHMe* + CH₄"}, {"equation": "AlHMe₂ → AlC₂H₆* + H*", "vibrations": "calculated and estimated", "over_its_transition_state_from_the_bound_molecule": {"log10_prefactor_per_second_at_250_C": 12.9, "arrhenius_activation_energy_eV_at_250_C": {"r²SCAN+rVV10": 0.81, "rev-vdW-DF2": 0.79, "optB88-vdW": 0.82, "HSE06-D3(BJ)": 0.75, "ωB97M-V": 0.82}, "log10_rate_constant_per_second": {"r²SCAN+rVV10": [3.2, 5.1, 6.3], "rev-vdW-DF2": [3.5, 5.3, 6.5], "optB88-vdW": [3.1, 5.0, 6.3], "HSE06-D3(BJ)": [3.9, 5.6, 6.8], "ωB97M-V": [3.1, 5.0, 6.3], "spread": [0.8, 0.6, 0.5]}}, "log10_reverse_rate_constant_per_second": {"r²SCAN+rVV10": [-14.5, -9.4, -5.9], "rev-vdW-DF2": [-13.3, -8.4, -5.1], "optB88-vdW": [-14.0, -9.0, -5.5], "HSE06-D3(BJ)": [-14.2, -9.1, -5.7], "ωB97M-V": [-14.3, -9.2, -5.8], "spread": [1.2, 1.0, 0.8]}, "log10_chance_that_a_colliding_molecule_reacts_before_it_leaves": {"r²SCAN+rVV10": [-7.2, -7.1, -7.1], "rev-vdW-DF2": [-10.3, -9.6, -9.2], "optB88-vdW": [-7.5, -7.4, -7.3], "HSE06-D3(BJ)": [-7.7, -7.5, -7.4], "ωB97M-V": [-5.9, -6.1, -6.2], "spread": [4.4, 3.5, 3.0]}, "log10_rate_per_site_per_second_if_it_were_the_only_reaction": {"r²SCAN+rVV10": [-2.7, -2.7, -2.6], "rev-vdW-DF2": [-5.8, -5.2, -4.7], "optB88-vdW": [-3.0, -2.9, -2.8], "HSE06-D3(BJ)": [-3.2, -3.0, -2.9], "ωB97M-V": [-1.4, -1.6, -1.7], "spread": [4.4, 3.6, 3.0]}}, {"equation": "O–[C₃H₉Si]* + AlHMe₂ → O–AlHMe* + [C₃H₉Si]Me, where the inhibitor's group is in square brackets", "vibrations": "estimated", "over_its_transition_state_from_the_bound_molecule": {"log10_prefactor_per_second_at_250_C": 13.2, "log10_rate_constant_per_second": {"r²SCAN+rVV10": [-3.1, 0.0, 2.1], "rev-vdW-DF2": [-2.1, 0.9, 2.9], "optB88-vdW": [-3.4, -0.2, 2.0], "HSE06-D3(BJ)": [-2.5, 0.5, 2.6], "ωB97M-V": [-4.5, -1.1, 1.2], "spread": [2.4, 2.0, 1.7]}}, "log10_rate_per_site_per_second_if_it_were_the_only_reaction": {"r²SCAN+rVV10": [-9.1, -7.7, -6.8], "rev-vdW-DF2": [-11.3, -9.6, -8.4], "optB88-vdW": [-9.5, -8.1, -7.1], "HSE06-D3(BJ)": [-9.6, -8.2, -7.2], "ωB97M-V": [-9.0, -7.7, -6.8], "spread": [2.3, 1.9, 1.6]}}]}}, "on_the_layer_with_one_molecule_missing": {"the_layer_alone": {"room_above_the_roomiest_site_Å": 4.3, "gap_eV": {"r²SCAN+rVV10": 5.64, "HSE06-D3(BJ)": 6.53}, "band_edges_from_the_vacuum_eV": {"r²SCAN+rVV10": {"highest_filled": -7.07, "lowest_empty": -1.43}, "HSE06-D3(BJ)": {"highest_filled": -7.71, "lowest_empty": -1.18}}, "dipole_e_Å": -0.1}, "binding": {"value": {"quantity": "adsorption energy of the whole precursor, which is negative where it binds", "eV": {"r²SCAN+rVV10": -0.99, "HSE06-D3(BJ)": -0.98, "optB88-vdW": -1.0, "rev-vdW-DF2": -0.83, "ωB97M-V": -0.98}, "agreement": "The slab's 5 methods with dispersion agree on the sign, and span 0.17 eV, or 17% of r²SCAN+rVV10's value."}, "held_by": "bonding of its Al to the face's O", "shortest_distances_Å": {"its Al to the face's O": 2.0}, "height_of_its_Al_above_the_undisturbed_layer's_highest_heavy_atom_Å": -0.3, "bader_charge_of_the_bound_molecule_e": 0.02}, "reactions": [{"sort": "exchange of its Me with the face's O–H", "equation": "O–H* + AlHMe₂ → O–AlHMe* + CH₄", "outcome": "DFT converged a saddle, which in the learned potential leads from the whole precursor to the products. On the way in between the inhibitors, the potential found no hump that lay above both its own top of the reaction and a level 1.1 eV under the gas.", "values": [{"quantity": "energy of the saddle, from the layer and the gas apart", "eV": {"r²SCAN+rVV10": -0.35, "HSE06-D3(BJ)": -0.26, "optB88-vdW": -0.33, "rev-vdW-DF2": -0.16, "ωB97M-V": -0.26}, "agreement": "The slab's 5 methods with dispersion agree on the sign, and span 0.19 eV, or 54% of r²SCAN+rVV10's value."}, {"quantity": "barrier, from the bound precursor to the saddle", "eV": {"r²SCAN+rVV10": 0.64, "HSE06-D3(BJ)": 0.72, "optB88-vdW": 0.67, "rev-vdW-DF2": 0.66, "ωB97M-V": 0.72}, "agreement": "The slab's 5 methods with dispersion span 0.08 eV, or 12% of r²SCAN+rVV10's value."}, {"quantity": "that top less the same reaction's on the clean face, each from its own reactants apart, in its own cell and at its own best site, which needn't be the same one", "eV": {"r²SCAN+rVV10": 0.68, "HSE06-D3(BJ)": 0.69, "optB88-vdW": 0.59, "rev-vdW-DF2": 0.7, "ωB97M-V": 0.48}, "agreement": "The slab's 5 methods with dispersion agree on the sign, and span 0.22 eV, or 32% of r²SCAN+rVV10's value."}, {"quantity": "reaction energy with all the products on the surface, from the layer and the gas apart", "eV": {"r²SCAN+rVV10": -2.66, "HSE06-D3(BJ)": -2.57, "optB88-vdW": -2.7, "rev-vdW-DF2": -2.44, "ωB97M-V": -2.66}, "agreement": "The slab's 5 methods with dispersion agree on the sign, and span 0.26 eV, or 10% of r²SCAN+rVV10's value."}, {"quantity": "reaction energy with its last product in the gas, from the layer and the gas apart", "eV": {"r²SCAN+rVV10": -2.48, "HSE06-D3(BJ)": -2.36, "optB88-vdW": -2.43, "rev-vdW-DF2": -2.26, "ωB97M-V": -2.45}, "agreement": "The slab's 5 methods with dispersion agree on the sign, and span 0.22 eV, or 9% of r²SCAN+rVV10's value."}], "states": [{"state": "the reaction's top", "energy_eV": -0.35, "lengths_Å": {"H98–C140": 1.6, "Al138–O97": 1.96, "O97–H98": 1.09, "Al138–C140": 2.12, "Al138–O94": 2.67}, "height_of_its_Al_above_the_undisturbed_layer's_highest_heavy_atom_Å": -0.6, "bonded_neighbours_Å": {"O94": "H95 0.98, Si72 1.61", "O97": "H98 1.09, Si79 1.64, Al138 1.96", "H98": "O97 1.09, Al138 1.87", "Al138": "H139 1.59, H98 1.87, C144 1.95, C140 2.12, O97 1.96", "C140": "H142 1.09, H143 1.10, H141 1.10, Al138 2.12"}, "bader_charges_e": {"O94": -1.52, "O97": -1.56, "H98": 0.55, "Al138": 2.4, "C140": -0.67}, "gap_eV": {"r²SCAN+rVV10": 4.71, "HSE06-D3(BJ)": 5.55}, "dipole_e_Å": -0.29}, {"state": "the products on the surface", "energy_eV": -2.66, "lengths_Å": {"H98–C140": 1.09, "Al138–O97": 1.77, "O97–H98": 4.39, "Al138–C140": 5.51, "Al138–O94": 1.95}, "height_of_its_Al_above_the_undisturbed_layer's_highest_heavy_atom_Å": -1.2, "bonded_neighbours_Å": {"O94": "H95 1.01, Si72 1.65, Al138 1.95", "O97": "Si79 1.59, Al138 1.77", "H98": "C140 1.09", "Al138": "H139 1.60, O97 1.77, O94 1.95, C144 1.94", "C140": "H98 1.09, H143 1.09, H142 1.09, H141 1.09"}, "bader_charges_e": {"O94": -1.57, "O97": -1.69, "H98": 0.01, "Al138": 2.45, "C140": 0.01}, "gap_eV": {"r²SCAN+rVV10": 4.62, "HSE06-D3(BJ)": 5.45}, "dipole_e_Å": -0.31}, {"state": "the surface without what leaves", "energy_eV": -2.48, "lengths_Å": {"Al138–O97": 1.77, "Al138–O94": 1.95}, "height_of_its_Al_above_the_undisturbed_layer's_highest_heavy_atom_Å": -1.2, "bonded_neighbours_Å": {"O94": "H95 1.01, Si72 1.65, Al138 1.95", "O97": "Si79 1.59, Al138 1.77", "Al138": "H139 1.59, O97 1.77, O94 1.95, C144 1.94"}, "bader_charges_e": {"O94": -1.57, "O97": -1.69, "Al138": 2.45}, "gap_eV": {"r²SCAN+rVV10": 4.62, "HSE06-D3(BJ)": 5.45}, "dipole_e_Å": -0.31}], "positions_Å": {"the reaction's top": "Si72 8.31 6.24 14.65; Si79 11.22 6.57 14.84; O94 8.63 4.92 15.50; H95 7.95 4.26 15.77; O97 11.34 5.32 15.90; H98 11.99 5.41 16.77; Al138 10.31 5.15 17.56; H139 9.55 6.52 17.80; C140 12.26 5.42 18.35; H141 11.92 5.13 19.35; H142 12.60 6.45 18.43; H143 13.14 4.79 18.18; C144 9.55 3.43 18.07; H145 9.88 3.13 19.06; H146 8.46 3.48 18.09; H147 9.82 2.62 17.38"}}, {"sort": "a reaction in which the face's O–Si bond parts", "equation": "AlHMe₂ → AlC₂H₆* + H*", "outcome": "DFT converged a saddle, which in the learned potential leads from the whole precursor to the products. On the way in between the inhibitors, the potential found no hump that lay above both its own top of the reaction and a level 1.1 eV under the gas.", "values": [{"quantity": "energy of the saddle, from the layer and the gas apart", "eV": {"r²SCAN+rVV10": -0.2, "HSE06-D3(BJ)": -0.2, "optB88-vdW": -0.37, "rev-vdW-DF2": -0.16, "ωB97M-V": -0.2}, "agreement": "The slab's 5 methods with dispersion agree on the sign, and span 0.21 eV, or 105% of r²SCAN+rVV10's value."}, {"quantity": "barrier, from the bound precursor to the saddle", "eV": {"r²SCAN+rVV10": 0.78, "HSE06-D3(BJ)": 0.78, "optB88-vdW": 0.64, "rev-vdW-DF2": 0.67, "ωB97M-V": 0.78}, "agreement": "The slab's 5 methods with dispersion span 0.14 eV, or 18% of r²SCAN+rVV10's value."}, {"quantity": "that top less the same reaction's on the clean face, each from its own reactants apart, in its own cell and at its own best site, which needn't be the same one", "eV": {"r²SCAN+rVV10": -0.02, "HSE06-D3(BJ)": 0.0, "optB88-vdW": -0.18, "rev-vdW-DF2": -0.12, "ωB97M-V": -0.03}, "agreement": "The slab's 5 methods with dispersion span 0.18 eV."}, {"quantity": "reaction energy with all the products on the surface, from the layer and the gas apart", "eV": {"r²SCAN+rVV10": -1.38, "HSE06-D3(BJ)": -1.39, "optB88-vdW": -1.44, "rev-vdW-DF2": -1.25, "ωB97M-V": -1.38}, "agreement": "The slab's 5 methods with dispersion agree on the sign, and span 0.19 eV, or 14% of r²SCAN+rVV10's value."}], "states": [{"state": "the reaction's top", "energy_eV": -0.2, "lengths_Å": {"H139–Si75": 1.48, "O89–Si75": 2.46, "Al138–O89": 3.54, "Al138–H139": 3.39}, "height_of_its_Al_above_the_undisturbed_layer's_highest_heavy_atom_Å": -1.1, "bonded_neighbours_Å": {"Si75": "H139 1.48, O73 1.61, O64 1.63, O80 1.72", "O89": "Si62 1.57", "Al138": "O80 1.92, O97 1.93, C144 1.94, C140 1.94", "H139": "Si75 1.48"}, "bader_charges_e": {"Si75": 3.23, "O89": -1.6, "Al138": 2.44, "H139": -0.71}, "gap_eV": {"r²SCAN+rVV10": 4.98, "HSE06-D3(BJ)": 6.02}, "dipole_e_Å": 0.18}, {"state": "the products on the surface", "energy_eV": -1.38, "lengths_Å": {"H139–Si75": 1.46, "O89–Si75": 3.09, "Al138–O89": 3.29, "Al138–H139": 3.71}, "height_of_its_Al_above_the_undisturbed_layer's_highest_heavy_atom_Å": -1.0, "other_changes_among_the_surface's_own_bonds": "Si79–O89 formed", "bonded_neighbours_Å": {"Si75": "H139 1.46, O64 1.62, O73 1.62, O80 1.64", "O89": "Si62 1.63, Si79 1.73", "Al138": "O80 1.87, O97 1.90, C144 1.95, C140 1.95", "H139": "Si75 1.46"}, "bader_charges_e": {"Si75": 3.23, "O89": -1.65, "Al138": 2.45, "H139": -0.7}, "gap_eV": {"r²SCAN+rVV10": 5.17, "HSE06-D3(BJ)": 6.03}, "dipole_e_Å": -0.02}]}, {"sort": "an attack across the Si–O bond that anchors the inhibitor", "equation": "O–[C₃H₉Si]* + AlHMe₂ → O–AlHMe* + [C₃H₉Si]Me"}], "not_searched": ["The clean face's reaction O–H* + AlHMe₂ → O–AlMe₂* + H₂ wasn't searched here."], "rates": {"celsius": [150, 250, 350], "gas_pressure_Pa": 10, "log10_collisions_with_a_site_per_second": [4.5, 4.5, 4.4], "the_whole_molecule": {"vibrations": "estimated", "entropy_of_adsorption_J_per_mol_K_at_250_C_and_1_bar": -204, "desorption": {"log10_prefactor_per_second_at_250_C": 18.9, "arrhenius_activation_energy_eV_at_250_C": {"r²SCAN+rVV10": 0.94, "rev-vdW-DF2": 0.78, "optB88-vdW": 0.95, "HSE06-D3(BJ)": 0.93, "ωB97M-V": 0.93}, "log10_rate_constant_per_second": {"r²SCAN+rVV10": [7.7, 9.9, 11.3], "rev-vdW-DF2": [9.7, 11.4, 12.6], "optB88-vdW": [7.6, 9.8, 11.2], "HSE06-D3(BJ)": [7.8, 10.0, 11.4], "ωB97M-V": [7.8, 10.0, 11.4], "spread": [2.1, 1.6, 1.4]}}, "log10_share_of_sites_taken_if_it_did_not_react": {"r²SCAN+rVV10": [-3.2, -5.4, -6.9], "rev-vdW-DF2": [-5.1, -7.0, -8.2], "optB88-vdW": [-3.0, -5.3, -6.8], "HSE06-D3(BJ)": [-3.3, -5.5, -7.0], "ωB97M-V": [-3.3, -5.5, -7.0], "spread": [2.1, 1.7, 1.4]}}, "reactions": [{"equation": "O–H* + AlHMe₂ → O–AlHMe* + CH₄", "vibrations": "calculated and from the clean face and estimated", "over_its_transition_state_from_the_bound_molecule": {"log10_prefactor_per_second_at_250_C": 13.2, "arrhenius_activation_energy_eV_at_250_C": {"r²SCAN+rVV10": 0.63, "rev-vdW-DF2": 0.66, "optB88-vdW": 0.67, "HSE06-D3(BJ)": 0.71, "ωB97M-V": 0.71}, "log10_rate_constant_per_second": {"r²SCAN+rVV10": [5.7, 7.2, 8.1], "rev-vdW-DF2": [5.4, 6.9, 7.9], "optB88-vdW": [5.3, 6.8, 7.8], "HSE06-D3(BJ)": [4.8, 6.4, 7.5], "ωB97M-V": [4.7, 6.3, 7.5], "spread": [1.0, 0.9, 0.6]}}, "log10_reverse_rate_constant_per_second": {"r²SCAN+rVV10": [-15.8, -10.8, -7.3], "rev-vdW-DF2": [-15.4, -10.4, -7.1], "optB88-vdW": [-16.5, -11.3, -7.8], "HSE06-D3(BJ)": [-15.7, -10.7, -7.3], "ωB97M-V": [-16.8, -11.6, -8.0], "spread": [1.4, 1.2, 0.9]}, "desorption_of_its_by_product": {"log10_prefactor_per_second_at_250_C": 12.9, "arrhenius_activation_energy_eV_at_250_C": {"r²SCAN+rVV10": 0.09, "rev-vdW-DF2": 0.08, "optB88-vdW": 0.17, "HSE06-D3(BJ)": 0.11, "ωB97M-V": 0.1}, "log10_rate_constant_per_second": {"r²SCAN+rVV10": [11.9, 12.1, 12.2], "rev-vdW-DF2": [11.9, 12.1, 12.3], "optB88-vdW": [10.9, 11.3, 11.5], "HSE06-D3(BJ)": [11.6, 11.9, 12.0], "ωB97M-V": [11.7, 11.9, 12.1], "spread": [1.0, 0.8, 0.8]}}, "log10_chance_that_a_colliding_molecule_reacts_before_it_leaves": {"r²SCAN+rVV10": [-2.0, -2.7, -3.2], "rev-vdW-DF2": [-4.2, -4.5, -4.7], "optB88-vdW": [-2.3, -2.9, -3.4], "HSE06-D3(BJ)": [-3.0, -3.6, -3.9], "ωB97M-V": [-3.1, -3.6, -3.9], "spread": [2.2, 1.8, 1.5]}, "log10_rate_per_site_per_second_if_it_were_the_only_reaction": {"r²SCAN+rVV10": [2.5, 1.7, 1.2], "rev-vdW-DF2": [0.3, -0.1, -0.3], "optB88-vdW": [2.3, 1.5, 1.1], "HSE06-D3(BJ)": [1.5, 0.9, 0.5], "ωB97M-V": [1.4, 0.9, 0.5], "spread": [2.2, 1.8, 1.5]}}, {"equation": "AlHMe₂ → AlC₂H₆* + H*", "note": "By r²SCAN+rVV10 at 250 °C its product mostly falls back, so its rate rests on the assumed further step, and would be higher if that is quicker.", "vibrations": "calculated and estimated", "over_its_transition_state_from_the_bound_molecule": {"log10_prefactor_per_second_at_250_C": 13.3, "log10_rate_constant_per_second": {"r²SCAN+rVV10": [2.9, 4.9, 6.2], "rev-vdW-DF2": [4.3, 6.0, 7.2], "optB88-vdW": [4.6, 6.3, 7.4], "HSE06-D3(BJ)": [2.9, 4.9, 6.3], "ωB97M-V": [2.9, 4.9, 6.3], "spread": [1.7, 1.4, 1.2]}}, "log10_rate_per_site_per_second_if_it_were_the_only_reaction": {"r²SCAN+rVV10": [-0.3, -1.7, -3.7], "rev-vdW-DF2": [-0.9, -2.8, -4.7], "optB88-vdW": [1.5, -1.0, -3.2], "HSE06-D3(BJ)": [-0.4, -1.6, -3.6], "ωB97M-V": [-0.4, -1.6, -3.7], "spread": [2.4, 1.8, 1.5]}}, {"equation": "O–[C₃H₉Si]* + AlHMe₂ → O–AlHMe* + [C₃H₉Si]Me, where the inhibitor's group is in square brackets", "vibrations": "estimated", "over_its_transition_state_from_the_bound_molecule": {"log10_prefactor_per_second_at_250_C": 13.2, "log10_rate_constant_per_second": {"r²SCAN+rVV10": [-6.3, -2.6, -0.1], "rev-vdW-DF2": [-6.9, -3.1, -0.5], "optB88-vdW": [-7.1, -3.2, -0.6], "HSE06-D3(BJ)": [-7.6, -3.6, -0.9], "ωB97M-V": [-6.6, -2.9, -0.3], "spread": [1.3, 1.0, 0.8]}}, "log10_rate_per_site_per_second_if_it_were_the_only_reaction": {"r²SCAN+rVV10": [-9.5, -8.0, -7.0], "rev-vdW-DF2": [-12.1, -10.1, -8.7], "optB88-vdW": [-10.2, -8.5, -7.4], "HSE06-D3(BJ)": [-10.9, -9.1, -7.9], "ωB97M-V": [-10.0, -8.3, -7.2], "spread": [2.6, 2.1, 1.7]}}]}}, "run_times": ["annealing of the layer with the learned potential PET-MAD and D3(BJ), 2 runs (137 to 149 atoms): 374 to 556 s each on 16 vCPUs (AMD EPYC).", "search for the precursor's poses on the layer with the learned potential PET-MAD and D3(BJ), 2 runs (147 to 159 atoms): 863 to 1,110 s each on 16 vCPUs (AMD EPYC, Intel Xeon).", "search for the precursor's reaction in the layer with the learned potential PET-MAD and D3(BJ), 6 runs (147 to 159 atoms): 2,399 to 3,143 s each on 16 vCPUs (AMD EPYC, Intel Xeon).", "r²SCAN+rVV10 relaxation of a molecule in the DFT code, with the learned potential PET-MAD choosing the steps, 4 runs (5 to 17 atoms): 22 to 58 s each on 8 vCPUs (AMD EPYC, Intel Xeon).", "r²SCAN+rVV10 single point of a molecule in the DFT code, with a search for lower electronic states, 4 runs (5 to 17 atoms): 23 to 115 s each on 8 vCPUs (AMD EPYC, Intel Xeon).", "r²SCAN+rVV10 relaxation, with the learned potential PET-MAD choosing the steps, 20 runs (130 to 159 atoms): 31 to 635 s each on 16 vCPUs (AMD EPYC, Intel Xeon).", "anneals by molecular dynamics, and relaxations with a learned potential, and not DFT, 9 runs (147 to 159 atoms): 112 to 206 s each on one shared H100.", "r²SCAN+rVV10 single point, with a search for lower electronic states, 20 runs (130 to 159 atoms): 64 to 211 s each on 16 vCPUs (AMD EPYC, Intel Xeon).", "r²SCAN+rVV10 search for a saddle in the DFT code, with the learned potential PET-MAD choosing the steps, 7 runs (147 to 159 atoms): 76 to 332 s each on 16 vCPUs (AMD EPYC, Intel Xeon).", "rev-vdW-DF2 single point, with a search for lower electronic states, 2 runs (137 to 149 atoms): 41 to 65 s each on 16 vCPUs (AMD EPYC).", "optB88-vdW single point, with a search for lower electronic states, 2 runs (137 to 149 atoms): 66 to 97 s each on 16 vCPUs (Intel Xeon).", "HSE06-D3(BJ) single point, with a search for lower electronic states, 2 runs (137 to 149 atoms): 13 to 16 s each on one H200.", "ωB97M-V single point, with a search for lower electronic states (149 atoms): 30 s on one H100.", "rev-vdW-DF2 single point of a molecule in the DFT code, with a search for lower electronic states, 4 runs (5 to 17 atoms): 16 to 62 s each on 8 vCPUs (AMD EPYC, Intel Xeon).", "optB88-vdW single point of a molecule in the DFT code, with a search for lower electronic states, 4 runs (5 to 17 atoms): 17 to 56 s each on 8 vCPUs (AMD EPYC, Intel Xeon).", "HSE06-D3(BJ) single point of a molecule in the DFT code, with a search for lower electronic states, 4 runs (5 to 17 atoms): 14 to 106 s each on 8 vCPUs (AMD EPYC, Intel Xeon).", "ωB97M-V single point of a molecule in the DFT code, with a search for lower electronic states, 4 runs (5 to 17 atoms): 60 to 87 s each on 8 vCPUs (AMD EPYC).", "rev-vdW-DF2 single points on 9 structures in the DFT code, with a search for lower electronic states, 2 runs (147 to 159 atoms): 630 to 1,070 s each on 16 vCPUs (Intel Xeon).", "optB88-vdW single points on 9 structures in the DFT code, with a search for lower electronic states, 2 runs (147 to 159 atoms): 390 to 1,694 s each on 16 vCPUs (AMD EPYC, Intel Xeon).", "HSE06-D3(BJ) single points on 9 structures in the DFT code, with a search for lower electronic states, 2 runs (147 to 159 atoms): 2,403 to 3,480 s each on 16 vCPUs (AMD EPYC, Intel Xeon).", "ωB97M-V single points on 9 structures in the DFT code, with a search for lower electronic states, 2 runs (147 to 159 atoms): 13,344 to 13,602 s each on 16 vCPUs (Intel Xeon).", "r²SCAN+rVV10 force constants by finite differences in the DFT code, 9 runs (137 to 159 atoms): 168 to 3,412 s each on 16 vCPUs (AMD EPYC, Intel Xeon).", "r²SCAN+rVV10 force constants by finite differences in the DFT code (10 atoms): 355 s on 8 vCPUs (Intel Xeon).", "ωB97M-V single point, with a search for lower electronic states (137 atoms): 24 s on one H200."]}